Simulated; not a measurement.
{"formula": "Zr4MoIn3", "space_group": "P4/mmm", "property": "Bader charges", "method": {"name": "r²SCAN, with Bader's analysis of the density", "program": "our DFT code", "known_error": "In our tests on over 100 crystals, our DFT code's and VASP's mean charges of an element differed by 0.01 e in the median, and by about 0.3 e at most, in perchlorates, where our DFT code's match a calculation with all the electrons."}, "notes": ["Sites are numbered by element in the order of the structure's list, and are given only where an element's atoms differ by 0.05 e or more.", "A Bader charge is not an oxidation state: in a salt it's usually smaller, and in an alloy it also counts how the atoms share the space.", "Our own script averages the atoms' charges, and gives any maximum of the density on a bond between two like atoms of a non-metal or metalloid to those atoms.", "Electrons between the atoms, as in an electride, count as an atom's unless the density has a maximum there."], "values": {"mean_charges_e": {"Zr": 1.01, "Mo": -1.24, "In": -0.93}, "charges_of_unlike_sites_e": {"Zr1": 1.08, "Zr2": 0.94}, "mean_basin_volumes_Å3": {"Zr": 17.5, "Mo": 22.4, "In": 26.4}}, "structure": {"cell": {"a": 3.378, "c": 15.021}, "sites": [["Zr", "2g", 0, 0, 0.1021], ["Zr", "2g", 0, 0, 0.3649], ["Mo", "1c", 0.5, 0.5, 0], ["In", "1d", 0.5, 0.5, 0.5], ["In", "2h", 0.5, 0.5, 0.2343]], "relaxed_in": "r²SCAN", "starting_structure": "a calculated one from the Alexandria database"}, "ground_state": {"method": "r²SCAN", "program": "our DFT code", "energy_above_hull_meV_per_atom": 47, "magnetic_order": "none"}, "run_times": {"this_property": ["Our DFT code, r²SCAN single point with Bader charges (8 atoms, 512 k-points): 29 s on 4 vCPUs (AMD EPYC)."]}}